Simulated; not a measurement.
{"formula": "YScS3", "space_group": "Pnma", "property": "elastic stiffness", "method": {"name": "r²SCAN, from the stresses under strains of about 1% with the atoms relaxed, at 0 K", "program": "dft", "known_error": "In our tests of r²SCAN on semiconductors and insulators without moments, the bulk modulus was typically 6% from the measured one (167 crystals), and the shear modulus 4%, mostly too high (57)."}, "notes": ["The constants are the independent ones, in Voigt's notation, with x along a and y in the plane of a and b.", "The first three moduli are a polycrystal's, as Hill's means of Reuss's and Voigt's bounds, and they give the sound speeds and the Debye temperature. The hydrostatic bulk modulus is a single crystal's, in the limit of zero pressure. The minimum conductivity is Cahill's estimate of what vibrations alone would carry in the same solid fully disordered, at high temperature, and isn't the crystal's.", "An elastically stable crystal can still have unstable vibrations.", "The remaining notes are on the crystal's structure and ground state.", "The gap in r²SCAN is typically 20 to 30% too narrow, by our tests."], "values": {"bulk_modulus_GPa": 80.9, "shear_modulus_GPa": 38.8, "young_modulus_GPa": 100, "poisson_ratio": 0.29, "elastically_stable": true, "elastic_constants_GPa": {"C11": 182, "C12": 57.4, "C13": 62.3, "C22": 115, "C23": 46.2, "C33": 120, "C44": 22.2, "C55": 49.7, "C66": 48.0}, "density_g_per_cm3": 3.59, "hydrostatic_bulk_modulus_GPa": 78.6, "bulk_modulus_bounds_GPa": [78.6, 83.3], "shear_modulus_bounds_GPa": [36.8, 40.8], "universal_anisotropy_index": 0.59, "bulk_over_shear_modulus": 2.09, "young_moduli_along_x_y_z_GPa": [138, 90.2, 91.9], "linear_compressibilities_along_x_y_z_per_TPa": [1.97, 5.64, 5.12], "longitudinal_sound_speed_km_per_s": 6.08, "transverse_sound_speed_km_per_s": 3.29, "mean_sound_speed_km_per_s": 3.67, "debye_temperature_K": 394, "minimum_lattice_thermal_conductivity_W_per_m_K": 0.92}, "measured": ["Measured on YScS3 (orthorhombic, Pna21): density 3.63 g/cm³ (single crystal, X-ray density)."], "structure": {"cell": {"a": 7.006, "b": 9.522, "c": 6.385}, "sites": [["Y", "4c", 0.0998, 0.25, 0.4601], ["Sc", "4a", 0, 0, 0], ["S", "4c", 0.4518, 0.25, 0.6435], ["S", "8d", 0.1849, 0.5708, 0.6768]], "relaxed_in": "r²SCAN", "starting_structure": "a calculated one from the Materials Project"}, "ground_state": {"method": "r²SCAN", "program": "dft", "energy_above_hull_meV_per_atom": 11, "magnetic_order": "none"}, "run_times": {"this_property": ["r²SCAN relaxation in a fixed cell for the elastic constants (20 atoms, 54 k-points, 4 steps): 3 s on one H100 GPU.", "r²SCAN relaxation in a fixed cell for the elastic constants (20 atoms, 54 k-points, 4 steps): 1.9 min on 4 vCPUs (Intel Xeon).", "r²SCAN relaxation in a fixed cell for the elastic constants, 5 runs (20 atoms, 54 k-points): from 18 s to 29 s (both of those: 4 steps) on 16 vCPUs (Intel Xeon), summing to 2.0 min.", "Together these used 39 vCPU-minutes and 3 s of an H100."]}}